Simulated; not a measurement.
{"formula": "Ba5Mg4Ga4", "space_group": "I4/m", "property": "electric field gradients and quadrupole couplings", "method": {"name": "r²SCAN", "program": "dft", "known_error": "In our tests on 74 crystals, none a known magnet or with a U, 83 quadrupole couplings lay typically 10% from the measured ones, but small ones can be far off, and in four salts with nearly degenerate d orbitals Fe's Mössbauer splittings were mostly 1.6 to 3 times too large."}, "notes": ["The gradients are for atoms at rest. Vzz is the tensor's principal value of largest size. A coupling is the size of eQVzz/h, for the isotope's tabulated quadrupole moment Q (Stone, IAEA, INDC(NDS)-0833, 2021). A site's number counts its element's sites in the structure's order.", "The gradients are those of the magnetic state, whose order, uneven filling of the orbitals or slight distortion can give a site a gradient or an asymmetry that the structure's symmetry forbids. Where it makes a site's atoms differ, the largest is given. An NQR line leaves out the hyperfine field of that order, which would split it."], "caution": "Some of these results are doubtful; see the notes after them.", "values": {"sites": {"Ba1": {"Vzz_1e21_V_per_m2": 10.1, "asymmetry": 0.0, "isotope": "137Ba", "quadrupole_coupling_size_MHz": 57.9, "highest_NQR_line_MHz": 29.0}, "Ba2": {"Vzz_1e21_V_per_m2": 13.0, "asymmetry": 0.42, "isotope": "137Ba", "quadrupole_coupling_size_MHz": 74.4, "highest_NQR_line_MHz": 38.3}, "Mg": {"Vzz_1e21_V_per_m2": 1.05, "asymmetry": 0.21, "isotope": "25Mg", "quadrupole_coupling_size_MHz": 5.03, "highest_NQR_line_MHz": 1.5}, "Ga": {"Vzz_1e21_V_per_m2": 3.37, "asymmetry": 0.25, "Vzz_axis": "at right angles to c", "isotope": "69Ga", "quadrupole_coupling_size_MHz": 13.9, "highest_NQR_line_MHz": 7.04}}}, "structure": {"cell": {"a": 12.978, "c": 4.918}, "sites": [["Ba", "2a", 0, 0, 0], ["Ba", "8h", 0.2907, 0.3619, 0], ["Mg", "8h", 0.1028, 0.5656, 0], ["Ga", "8h", 0.0454, 0.2756, 0]], "relaxed_in": "r²SCAN", "starting_structure": "a calculated one from the Alexandria database"}, "ground_state": {"method": "r²SCAN", "program": "dft", "energy_above_hull_meV_per_atom": 46, "magnetic_order": "ferromagnetic", "kind_of_order_is_decided_in_this_method": false}, "notes_on_the_results": {"notes": ["By Löwdin's projections, Ga's p orbital along the axis of Vzz holds 0.90 electrons, and the two across it 0.97 each on average. These counts move charge from anions to cations, so they compare only between sites with like neighbours, and to about 0.03 electron. In our tests an imbalance of under 0.2 electron followed the gradient poorly.", "At Ba1, Ba2 and Mg, a coarser mesh of k-points may change the gradient by up to a quarter, or by 0.04 × 10²¹ V/m² where it is small.", "The remaining notes are on the crystal's structure and ground state.", "The magnetic order is undecided, since a rougher run with opposed spins, which are slight within the atomic spheres, ended near or below parallel spins and wasn't followed up. DFT often gives a metal weak moments that the real one lacks, so this one's may not be real."]}, "run_times": {"this_property": ["r²SCAN single point with electric field gradients, 2 runs (13 atoms, spin-polarised): 56 s (320 k-points) and 2.1 min (648 k-points) on 16 vCPUs (Intel Xeon).", "r²SCAN single point (13 atoms, 320 k-points, spin-polarised): 97 s on 16 vCPUs (Intel Xeon).", "Together these used 75 vCPU-minutes."]}}